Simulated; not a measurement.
{"formula": "C36H34CoN2O6", "space_group": "P-1", "property": "Bader charges", "method": {"name": "r²SCAN+rVV10, with Bader's analysis of the density", "program": "our DFT code", "known_error": "In our tests on over 100 crystals, our DFT code's and VASP's mean charges of an element differed by 0.01 e in the median, and by about 0.3 e at most, in perchlorates, where our DFT code's match a calculation with all the electrons."}, "notes": ["Sites are numbered by element in the order of the structure's list, and are given only where an element's atoms differ by 0.05 e or more.", "A Bader charge is not an oxidation state: in a salt it's usually smaller, and in an alloy it also counts how the atoms share the space.", "Our own script averages the atoms' charges, and gives any maximum of the density on a bond between two like atoms of a non-metal or metalloid to those atoms.", "The remaining notes are on the crystal's structure and ground state.", "Without a U, the gap in r²SCAN+rVV10 of a compound with moments on an open d shell can be several times too narrow.", "r²SCAN+rVV10 can choose the wrong magnetic order, or give one to a crystal that really has none."], "caution": "The crystal's structure or ground state is in some doubt; see the notes after the results.", "values": {"mean_charges_e": {"N": -1.32, "H": 0.06, "Co": 1.41, "C": 0.18, "O": -1.25}, "charges_of_unlike_sites_e": {"H1": 0.05, "H2": 0.05, "H3": 0.07, "H4": 0.09, "H5": 0.04, "H6": 0.05, "H7": 0.08, "H8": 0.04, "H9": 0.06, "H10": 0.06, "H11": 0.04, "H12": 0.1, "H13": 0.05, "H14": 0.06, "H15": 0.14, "H16": 0.09, "H17": 0.03, "C1": -0.04, "C2": -0.04, "C3": -0.05, "C4": -0.02, "C5": -0.05, "C6": 1.66, "C7": -0.03, "C8": -0.04, "C9": 0.32, "C10": -0.03, "C11": 1.47, "C12": -0.05, "C13": -0.02, "C14": -0.05, "C15": 0.32, "C16": -0.03, "C17": -0.03, "C18": -0.04}, "mean_basin_volumes_Å3": {"N": 11.3, "H": 6.5, "Co": 10.4, "C": 10.3, "O": 15.9}}, "structure": {"cell": {"a": 6.096, "b": 7.255, "c": 17.201, "alpha": 97.83, "beta": 96.34, "gamma": 95.22}, "sites": [["N", "2i", 0.3936, 0.399, 0.913], ["H", "2i", 0.0253, 0.9052, 0.2561], ["H", "2i", 0.0216, 0.7029, 0.5193], ["H", "2i", 0.0323, 0.3482, 0.2359], ["H", "2i", 0.1492, 0.5662, 0.9471], ["H", "2i", 0.1988, 0.5611, 0.8472], ["H", "2i", 0.1849, 0.7248, 0.6778], ["H", "2i", 0.2276, 0.5406, 0.3586], ["H", "2i", 0.2816, 0.3159, 0.7195], ["H", "2i", 0.2795, 0.4837, 0.0865], ["H", "2i", 0.3322, 0.0269, 0.3629], ["H", "2i", 0.3247, 0.9252, 0.4955], ["H", "2i", 0.3225, 0.7321, 0.1067], ["H", "2i", 0.3258, 0.3331, 0.4639], ["H", "2i", 0.3939, 0.6894, 0.9231], ["H", "2i", 0.4026, 0.1333, 0.9393], ["H", "2i", 0.3782, 0.9107, 0.8019], ["H", "2i", 0.4119, 0.5946, 0.1803], ["Co", "1a", 0, 0, 0], ["C", "2i", 0.0247, 0.8612, 0.3139], ["C", "2i", 0.0195, 0.7487, 0.4619], ["C", "2i", 0.1479, 0.2641, 0.6724], ["C", "2i", 0.1551, 0.3221, 0.5979], ["C", "2i", 0.1962, 0.9306, 0.3741], ["C", "2i", 0.1962, 0.1147, 0.1319], ["C", "2i", 0.1922, 0.8734, 0.448], ["C", "2i", 0.2027, 0.3316, 0.2562], ["C", "2i", 0.2768, 0.5634, 0.9077], ["C", "2i", 0.3132, 0.207, 0.2096], ["C", "2i", 0.302, 0.2511, 0.9397], ["C", "2i", 0.3119, 0.4388, 0.3244], ["C", "2i", 0.3436, 0.4487, 0.5833], ["C", "2i", 0.3567, 0.7083, 0.6969], ["C", "2i", 0.3927, 0.6036, 0.117], ["C", "2i", 0.4118, 0.44, 0.5103], ["C", "2i", 0.4644, 0.5769, 0.652], ["C", "2i", 0.4659, 0.815, 0.7658], ["O", "2i", 0.0093, 0.8719, 0.8843], ["O", "2i", 0.1159, 0.2449, 0.9641], ["O", "2i", 0.3013, 0.031, 0.0805]], "relaxed_in": "r²SCAN+rVV10", "starting_structure": "a measured one from the Crystallography Open Database"}, "ground_state": {"method": "r²SCAN+rVV10", "program": "our DFT code", "energy_above_hull_meV_per_atom": 167, "magnetic_order": "ferromagnetic", "kind_of_order_is_decided_in_this_method": false}, "notes_on_the_results": {"notes": ["The basins leave out 3% of the cell, where the density is under 0.001 electrons per bohr³.", "The remaining notes are on the crystal's structure and ground state.", "The magnetic order is undecided, since the lowest states are too close to rank with confidence."]}, "run_times": {"this_property": ["Our DFT code, r²SCAN+rVV10 single point with Bader charges (79 atoms, 60 k-points, spin-polarised): 3.2 min on 16 vCPUs (AMD EPYC)."]}}